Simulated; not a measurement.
{"formula": "MgZr5Ru6", "space_group": "Immm", "property": "relaxed structure and formation energy", "method": {"name": "r²SCAN", "program": "dft", "known_error": "On alloys and other crystals with few anions or none in our tests, it missed measured formation enthalpies by 0.05 eV per atom and volumes by 1.5% on average. Its competing phases and elements may have used any of our builds. Put on one zero, their energies agreed within 0.13 meV per atom in nine of ten, but about one magnetic run in fifty ended in another state."}, "notes": ["A learned potential took the relaxation's first steps, and DFT finished it. No distortion of lower symmetry was looked for, except any that an order of spins or orbitals brings, so the crystal may be unstable against one.", "The hull is built from a list of measured and predicted phases of these elements, in the same method. Most of those were relaxed by a learned potential and then loosely by DFT, which in a few left the potential's cell as it was.", "In our tests the cohesive energies of 22 transition metals missed by 0.4 eV per atom on average, and a compound carries its elements' errors in proportion.", "The states at the Fermi level are averaged over about 0.1 eV.", "A label such as Zr1 counts that element's sites, in the structure's order.", "The formation energy is relative to hcp Mg, ω-Zr (lower in r²SCAN than its usual form) and hcp Ru.", "Our list of phases has no other structure of this formula, so none was compared."], "values": {"formation_energy_eV_per_atom": -0.643, "energy_above_hull_meV_per_atom": 0, "cohesive_energy_eV_per_atom": 6.31, "band_gap_eV": 0.0, "states_at_fermi_level_per_eV_per_atom": 0.33, "unenhanced_sommerfeld_coefficient_mJ_per_K2_per_mol_of_atoms": 0.77, "density_g_per_cm3": 8.9, "volume_Å3_per_atom": 16.9, "magnetic_order": "none", "dimensions_of_bonding": 3, "is_polar": false, "nearest_neighbours_Å": {"Zr–Ru": 2.74, "Mg–Ru": 2.83}, "neighbours": {"Mg": "8 Ru at 2.83 Å and 6 Zr (4 at 3.15 and 2 at 3.24 Å)", "Zr1": "8 Ru (4 at 2.77 and 4 at 2.81 Å), 2 Mg at 3.24 Å and 4 Zr at 3.25 Å", "Zr2": "8 Ru (2 at 2.77 and 6 at 2.79 Å) and 6 Zr (4 at 3.25 and 2 at 3.29 Å)", "Zr3": "8 Ru (2 at 2.74, 4 at 2.82 and 2 at 2.86 Å), 2 Mg at 3.15 Å and 4 Zr (2 at 3.25 and 2 at 3.29 Å)", "Ru1": "6 Zr (2 at 2.74, 2 at 2.77 and 2 at 2.79 Å), 2 Mg at 2.83 Å and 6 Ru (1 at 3.14, 4 at 3.25 and 1 at 3.34 Å)", "Ru2": "7 Zr at 2.77 to 2.86 Å, 1 Mg at 2.83 Å and 6 Ru at 3.19 to 3.28 Å"}, "lowest_mixture_of_other_formulas": [{"formula": "ZrRu", "space_group": "Pm-3m", "share_of_atoms": 0.833, "formation_energy_eV_per_atom": -0.72, "structure_is_from": "the Materials Project"}, {"formula": "Mg3Ru2", "space_group": "P4_132", "share_of_atoms": 0.139, "formation_energy_eV_per_atom": -0.138, "structure_is_from": "the Materials Project"}, {"formula": "Ru", "share_of_atoms": 0.028}], "energy_above_that_mixture_meV_per_atom": -24}, "structure": {"cell": {"a": 4.572, "b": 6.485, "c": 13.678}, "sites": [["Mg", "2a", 0, 0, 0], ["Zr", "2d", 0.5, 0, 0.5], ["Zr", "4i", 0, 0, 0.3314], ["Zr", "4j", 0.5, 0, 0.1584], ["Ru", "4h", 0, 0.2422, 0.5], ["Ru", "8l", 0, 0.2532, 0.1687]], "relaxed_in": "r²SCAN", "before_relaxation": {"source": "a calculated one from the Alexandria database", "space_group": "Immm", "cell": {"a": 4.591, "b": 6.526, "c": 13.788}, "sites": [["Mg", "2a", 0, 0, 0], ["Zr", "2d", 0.5, 0, 0.5], ["Zr", "4i", 0, 0, 0.3316], ["Zr", "4j", 0.5, 0, 0.1591], ["Ru", "4h", 0, 0.2432, 0.5], ["Ru", "8l", 0, 0.2531, 0.1685]]}}, "notes_on_the_results": {"notes": ["The relaxed crystal is itself among the listed phases, one from Alexandria.", "No lower state came from starting with parallel spins."]}, "run_times": {"relaxation_and_ground_state": ["The learned potential PET-MAD, first guess at the structure, which DFT may not use (12 atoms): 14 s on 4 vCPUs (AMD EPYC).", "r²SCAN single point, 4 runs (12 atoms): from 9 s (160 k-points, light settings) to 20 s (48 k-points, spin-polarised) on 4 vCPUs (AMD EPYC), summing to 65 s.", "r²SCAN single point (12 atoms, 480 k-points): 10 s on 16 vCPUs (AMD EPYC).", "r²SCAN relaxation, 2 runs (12 atoms): 12 s (192 k-points, 5 steps) and 13 s (480 k-points, 4 steps) on 16 vCPUs (AMD EPYC).", "r²SCAN single point with band energies (12 atoms, 240 k-points, bands at 193 k-points): 17 s on 16 vCPUs (AMD EPYC).", "Together these used 19 vCPU-minutes."]}}